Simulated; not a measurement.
{"formula": "Pb2Se5", "space_group": "P1", "property": "second-order optical susceptibility", "method": {"name": "r²SCAN perturbation theory to third order, for the electrons at low frequency with the ions held, on the structure from r²SCAN+rVV10", "program": "The DFT code, with our own scripts for the figures over directions", "known_error": "The error of these figures isn't known, since our tests against measurement counted no such run."}, "notes": ["The response has local fields but no excitons, and keeps r²SCAN's own gap, which is about 0.6 eV on its k-mesh, though a mesh can miss the band edges.", "If spin–orbit coupling, which this response leaves out, makes the real gap narrower than r²SCAN's is without it, the electrons' response is probably larger, and if it closes or inverts the gap these values don't hold.", "Where a cation has a lone pair, as Pb, Bi and Sn can, r²SCAN can greatly overstate the polar distortion, as it did in PbTiO₃ and Sn₂P₂S₆.", "The remaining notes are on the crystal's structure and ground state.", "The ground state's two gaps alone don't show whether spin–orbit coupling has inverted the bands.", "Without spin–orbit coupling, the gap in r²SCAN+rVV10 of a compound of Pb, Bi or Po can be far wider than the real one, as it is in PbTe and Bi₂Te₃."], "caution": "Some of these results are doubtful; see the notes after them.", "values": {"powder_d_pm_per_V": null, "largest_d_with_pump_and_harmonic_polarised_alike_pm_per_V": null}, "structure": {"cell": {"a": 5.412, "b": 6.06, "c": 6.213, "alpha": 95.35, "beta": 94.67, "gamma": 106.42}, "sites": [["Pb", "1a", 0, 0, 0], ["Pb", "1a", 0.2205, 0.483, 0.4666], ["Se", "1a", -0.0156, -0.0627, 0.4948], ["Se", "1a", 0.1411, 0.5626, 0.99], ["Se", "1a", 0.5566, 0.5569, 0.8929], ["Se", "1a", 0.5732, 0.246, 0.2475], ["Se", "1a", 0.5778, 1.0054, 0.5402]], "relaxed_in": "r²SCAN+rVV10", "starting_structure": "a calculated one from the Alexandria database"}, "ground_state": {"method": "r²SCAN+rVV10", "program": "dft", "energy_above_hull_meV_per_atom": 88, "magnetic_order": "none"}, "notes_on_the_results": {"notes": ["This run failed a check, so its figures are only in these notes, as calculated, and aren't given as values. In r²SCAN+rVV10 the gap is only 0.27 eV, under our limit of 0.3 eV, below which a response of third order may be far off. In r²SCAN+rVV10 the least direct gap is only 0.57 eV, under our limit of 0.7 eV, below which a response of third order depends strongly on the gap, and may not be converged.", "d = χ⁽²⁾/2 in pm/V, with x along a and y in the plane of a and b: d₁₁ = −469, d₃₂ = −135, d₁₂ = +99.9, d₁₆ = −93.9, d₁₄ = +93.5, d₂₃ = +66.3, d₂₂ = −63.0, d₃₃ = −57.9, d₃₁ = −34.5, d₁₃ = −5.35, and symmetry gives the rest.", "Kurtz and Perry's root mean square over orientations, as for a powder, is 247 pm/V. With the pump and its harmonic polarised alike, d reaches 489 pm/V, at θ = 89° from z and φ = 7° from x.", "The electrons' refractive index at low frequency is 3.360 for light polarised at θ = 44° from z and φ = 92° from x; 3.755 at θ = 55° from z and φ = −132° from x; 4.193 at θ = 67° from z and φ = −25° from x (x lies along a, and z is normal to a and b). Miller's ratio, the powder's d over the cube of the mean susceptibility of 13.3, is 0.104 pm/V. The run bounds its own numerical error at 1.04 pm/V in an entry of d.", "The remaining notes are on the crystal's structure and ground state.", "The crystal's relaxation moved far from the starting structure."]}, "run_times": {"this_property": ["r²SCAN DFPT Raman tensors and χ⁽²⁾ with their ground state (7 atoms, 80 k-points, 392-point k-mesh for the density and further k-points of its own for the field's response): 35 min on 16 vCPUs (AMD EPYC)."]}}